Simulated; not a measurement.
{"formula": "MgHfCo2", "space_group": "P4/mmm", "property": "electric field gradients and quadrupole couplings", "method": {"name": "r²SCAN", "program": "dft", "known_error": "In our tests on 74 crystals, none a known magnet or with a U, 83 quadrupole couplings lay typically 10% from the measured ones, but small ones can be far off, and in four salts with nearly degenerate d orbitals Fe's Mössbauer splittings were mostly 1.6 to 3 times too large."}, "notes": ["The gradients are for atoms at rest. Vzz is the tensor's principal value of largest size. A coupling is the size of eQVzz/h, for the isotope's tabulated quadrupole moment Q (Stone, IAEA, INDC(NDS)-0833, 2021).", "Spin–orbit coupling is left out, which can move the gradients at and beside Hf. In our tests it moved some heavy elements' by next to nothing, and Bi's in Bi₂Se₃ by over half.", "The gradients are those of the magnetic state, whose order, uneven filling of the orbitals or slight distortion can give a site a gradient or an asymmetry that the structure's symmetry forbids. Where it makes a site's atoms differ, the largest is given. An NQR line leaves out the hyperfine field of that order, which would split it.", "The remaining notes are on the crystal's structure and ground state.", "r²SCAN puts the magnetic metals Cr, Fe and Co too low in energy beside many of their compounds, so one that has been made can seem unstable, most of all where that element is among its competing phases.", "r²SCAN can give a metal moments that are too large, or that the real one lacks, and can choose the wrong order."], "caution": "Some of these results are doubtful; see the notes after them.", "structure": {"cell": {"a": 3.142, "c": 6.104}, "sites": [["Mg", "1a", 0, 0, 0], ["Hf", "1b", 0, 0, 0.5], ["Co", "2h", 0.5, 0.5, 0.2603]], "relaxed_in": "r²SCAN", "starting_structure": "a calculated one from the Alexandria database"}, "values": {"sites": {"Mg": {"Vzz_1e21_V_per_m2": -0.18, "asymmetry": 0.0, "isotope": "25Mg", "quadrupole_coupling_size_MHz": 0.862, "highest_NQR_line_MHz": 0.259}, "Hf": {"Vzz_1e21_V_per_m2": 13.2, "asymmetry": 0.0, "isotope": "177Hf", "quadrupole_coupling_size_MHz": 1077, "highest_NQR_line_MHz": 231}, "Co": {"Vzz_1e21_V_per_m2": -1.02, "asymmetry": 0.0, "Vzz_axis": "along c (towards a neighbouring Co)", "isotope": "59Co", "quadrupole_coupling_size_MHz": 10.4, "highest_NQR_line_MHz": 2.22}}}, "ground_state": {"method": "r²SCAN", "program": "dft", "energy_above_hull_meV_per_atom": 66, "magnetic_order": "antiferromagnetic"}, "notes_on_the_results": {"notes": ["By Löwdin's projections, Co's d orbitals hold 7.94 electrons, and dxy + dx²−y² − (dxz + dyz)/2 − dz² is +0.03, with z along the axis of Vzz. These counts move charge from anions to cations, so they compare only between sites with like neighbours, and to about 0.03 electron. A positive imbalance makes Vzz more positive, but uneven p orbitals, which aren't counted, often outweigh it.", "At Mg and Hf, a coarser mesh of k-points may change the gradient by up to a quarter, or by 0.04 × 10²¹ V/m² where it is small."]}, "run_times": {"this_property": ["r²SCAN single point with electric field gradients, 2 runs (4 atoms, spin-polarised): 2.8 min (6,498 k-points) and 3.4 min (16,250 k-points) on 16 vCPUs (Intel Xeon).", "r²SCAN single point (4 atoms, 3,388 k-points, spin-polarised): 5.5 min on 4 vCPUs (Intel Xeon).", "Together these used 2.0 vCPU-hours."]}}